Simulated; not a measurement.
{"formula": "Mg2RhPd", "space_group": "P4/mmm", "property": "electric field gradients and quadrupole couplings", "method": {"name": "r²SCAN", "program": "our DFT code", "known_error": "In our tests on 74 crystals, 83 quadrupole couplings of various elements lay typically 10% from the measured ones, and within 25% four times in five, though small ones can be far off."}, "notes": ["The gradients are for atoms at rest. Vzz is the tensor's principal value of largest size. A coupling is the size of eQVzz/h, for the isotope's tabulated quadrupole moment Q (Stone, IAEA, INDC(NDS)-0833, 2021).", "The gradient at Pd is what is left of large parts that cancel. In our repeats of gradients over 0.3 × 10²¹ V/m² that passed our other checks, our DFT code's and VASP's sizes differed by over a quarter at 3 of 36 sites of Pd and 12 of 55 of Pt."], "caution": "Some of these results are doubtful; see the notes after them.", "values": {"sites": {"Mg": {"Vzz_1e21_V_per_m2": 0.52, "asymmetry": 0.7, "Vzz_axis": "at right angles to c", "isotope": "25Mg", "quadrupole_coupling_size_MHz": 2.52, "highest_NQR_line_MHz": 0.7}, "Rh": {"Vzz_1e21_V_per_m2": -1.72, "asymmetry": 0.0}, "Pd": {"Vzz_1e21_V_per_m2": 3.38, "asymmetry": 0.0, "isotope": "105Pd", "quadrupole_coupling_size_MHz": 53.9, "highest_NQR_line_MHz": 16.2}}}, "structure": {"cell": {"a": 4.381, "c": 3.149}, "sites": [["Mg", "2e", 0, 0.5, 0.5], ["Rh", "1a", 0, 0, 0], ["Pd", "1c", 0.5, 0.5, 0]], "relaxed_in": "r²SCAN", "starting_structure": "a calculated one from the Open Quantum Materials Database"}, "ground_state": {"method": "r²SCAN", "program": "our DFT code", "energy_above_hull_meV_per_atom": 0, "magnetic_order": "none"}, "notes_on_the_results": {"notes": ["At Rh and Pd, a coarser mesh of k-points may change the gradient by up to a quarter, or by 0.04 × 10²¹ V/m² where it is small."]}, "run_times": {"this_property": ["Our DFT code, r²SCAN single point with electric field gradients (4 atoms, 16,200 k-points): 11 s on 16 vCPUs (AMD EPYC).", "Our DFT code, r²SCAN single point with electric field gradients (4 atoms, 6,084 k-points): 16 s on 4 vCPUs (AMD EPYC).", "Together these used 4.0 vCPU-minutes."]}}